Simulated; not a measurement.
{"formula": "Rb2IrBr4F2", "space_group": "I4/mmm", "property": "refractive index and optical absorption", "method": {"name": "r²SCAN+rVV10 by independent particles, moved to HSE06's gap, without excitons, local fields, phonons or spin–orbit coupling", "program": "dft", "known_error": "We have no test on magnets, and in our tests on 54 other crystals with direct gaps over 1.2 eV, it missed the refractive index measured below the gap by 3% on average."}, "notes": ["Spin–orbit coupling, which is left out, may change the gap and this spectrum.", "The onsets share the error of HSE06's gap. In our one test on a magnet of a 4d or 5d metal HSE06's gap was about 2 eV wider than the measured one, and in 44 magnetic insulators of 3d metals it missed by 0.7 eV on average.", "Coordinates of k are in the reciprocal axes of the conventional cell.", "The remaining notes are on the crystal's structure and ground state.", "Without a U, the gap in r²SCAN+rVV10 of a compound with moments on an open d shell can be several times too narrow.", "The magnetic orders were compared without spin–orbit coupling, which is strong on Ir, and can change which is lowest.", "r²SCAN+rVV10 can choose the wrong magnetic order, or give one to a crystal that really has none."], "caution": "Some of these results are doubtful; see the notes after them.", "values": {"refractive_index_at_long_wavelengths": 1.89, "electronic_permittivity": 3.57, "refractive_index_at_589_nm": 1.77, "refractive_index_at_589_nm_by_polarisation": {"across c": 1.88, "along c": 1.53}, "birefringence_at_long_wavelengths": 0.192, "birefringence_at_589_nm": 0.379, "abbe_number": null, "onset_of_direct_absorption_at_1_per_μm_eV": 1.77, "onset_above_band_gap_eV": 0.12, "onset_of_direct_absorption_at_10_per_μm_eV": 1.82, "direct_absorption_at_589_nm_per_μm": 0.11, "efficiency_of_an_ideal_solar_cell_0.5_μm_thick_by_direct_absorption_percent": 9.5}, "structure": {"cell": {"a": 7.246, "c": 9.486}, "sites": [["Rb", "4d", 0, 0.5, 0.25], ["Ir", "2a", 0, 0, 0], ["Br", "8h", 0.242, 0.242, 0], ["F", "4e", 0, 0, 0.2043]], "relaxed_in": "r²SCAN+rVV10", "starting_structure": "a calculated one, made by putting other elements into a structure from the Materials Project or the Crystallography Open Database and relaxing it with the learned potential PET-OMat"}, "ground_state": {"method": "r²SCAN+rVV10", "program": "dft", "energy_above_hull_meV_per_atom": 56, "magnetic_order": "ferromagnetic", "kind_of_order_is_decided_in_this_method": false}, "notes_on_the_results": {"notes": ["Every transition is moved up by 1.34 eV, which makes the least direct gap 1.77 eV, as in HSE06. The band gap in HSE06 is 1.64 eV, and without phonons nothing is absorbed between the two.", "The transition across r²SCAN+rVV10's least direct gap, at a point near k = (0.49, 0.02, 0), is weak: its Kane energy 2|p|²/m is 0.03 eV, as a mean over polarisations (0.04 across c and 0.00 along c). No transition at that point up to 3.0 eV higher has a mean Kane energy of 1 eV. But absorption is strong just above that gap, so the transition across the least direct gap doesn't describe the edge.", "The polarisations' onsets lie close together: their spread, from where one reaches 1 per μm to where all do, is 0.04 eV.", "Up to 9 eV, the mean ε₂, smoothed by 0.1 eV, has 5 peaks, of which the lowest in energy and the most prominent are 1.5 at 1.9 eV, 4.1 at 5.6 eV, 2.5 at 6.8 eV and 2.8 at 8.8 eV.", "Light of 589 nm lies above the direct gap, so the index there is the real part of a complex one, which we haven't tested and which can change fast with the wavelength. The mean index rises by 0.1467 from 656 to 486 nm, for an Abbe number of 5.3, which doesn't count, since the crystal absorbs at or near those wavelengths.", "Sunlight (AM1.5G) offers 24.3 mA/cm² above the band gap of 1.64 eV, of which a film 500 nm thick on a mirror, with no reflection at its front, absorbs 7.8 by direct transitions. With only the radiative loss of a perfect absorber with that gap, a film's efficiency would be 9.5%. That is as uncertain as the absorption near the edge.", "The shift exceeds the gap that it corrects, so the strength of the absorption near the edge is uncertain. Where that absorption is strong, the index is uncertain too, even at long wavelengths. In a magnet one shift for all transitions is crude, and those within an ion's own shell, which colour many such crystals, are missing. Its magnetic order, with its orbitals, has less symmetry than the given structure, and so adds to any difference between polarisations. Domains, or warmth, would average that part out. If p, d or f levels of Ir form a band edge, spin–orbit coupling mixes them, which can brighten a weak or forbidden transition, though not one that parity forbids.", "The order of its spins splits polarisations that the given structure makes alike, so the spread of the onsets is unsure, and the birefringence may owe something to that order.", "The remaining notes are on the crystal's structure and ground state.", "The magnetic order is undecided, since the lowest states are too close to rank with confidence.", "The gap depends on the order: in r²SCAN+rVV10 and on the same k-points, another state, with opposed spins and no net moment, has a gap that is 0.12 eV wider.", "A distortion to a lower symmetry strains the crystal by up to 0.2%, which is averaged out in the structure that is given."]}, "run_times": {"this_property": ["HSE06 single point with band energies (9 atoms, 3×3×3 k-mesh, bands at 10 k-points, spin-polarised): 44 s on 16 vCPUs (Intel Xeon).", "r²SCAN+rVV10 single point with independent-particle optics (9 atoms, 180 k-points, 89 bands, k·p interpolation between the k-points, spin-polarised): 31 s on 16 vCPUs (AMD EPYC).", "r²SCAN+rVV10 single point with independent-particle optics (9 atoms, 180 k-points, 1 k-point for the optics, 18 empty bands, spin-polarised): 30 s on 16 vCPUs (AMD EPYC).", "Together these used 28 vCPU-minutes."]}}